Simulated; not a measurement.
{"formula": "SrPdAl6", "space_group": "P4/mmm", "property": "plasma frequency and Fermi velocity", "method": {"name": "r²SCAN", "program": "The DFT code and BoltzTraP2 26.3.1", "known_error": "In our tests on 28 metals, its plasma frequencies missed the measured ones by 13% in the median and were mostly too high, most of all in the magnets Fe and FeSn, at 1.7 and 2.6 times the measured."}, "notes": ["BoltzTraP2 interpolated the bands from 324 irreducible k-points. The sums over the Fermi surface are at 300 K, without spin–orbit coupling. The plasma frequency is Drude's, unscreened. All electrons are taken to have one mean free path λ, which isn't calculated. Correlations that make electrons heavier are left out."], "values": {"plasma_frequency_eV": 5.03, "rms_fermi_velocity_1e5_m_per_s": 8.87, "resistivity_times_mean_free_path_1e-16_ohm_m2": 17.7, "lowest_plasma_frequency_eV": 4.0, "highest_plasma_frequency_eV": 5.47, "resistivity_times_mean_free_path_along_best_axis_1e-16_ohm_m2": 15.1, "resistivity_times_mean_free_path_along_worst_axis_1e-16_ohm_m2": 27.4}, "structure": {"cell": {"a": 4.343, "c": 8.468}, "sites": [["Sr", "1a", 0, 0, 0], ["Pd", "1b", 0, 0, 0.5], ["Al", "2h", 0.5, 0.5, 0.1527], ["Al", "4i", 0, 0.5, 0.3364]], "relaxed_in": "r²SCAN", "starting_structure": "a calculated one from the Alexandria database"}, "ground_state": {"method": "r²SCAN", "program": "dft", "energy_above_hull_meV_per_atom": 0, "magnetic_order": "none"}, "notes_on_the_results": {"notes": ["The plasma frequency is 5.47 eV in the ab plane and 4.00 along c, with a root mean square of 5.03. On their own k-mesh, these sums have 0.25 states per eV and atom at the Fermi level.", "The resistivity times λ is 15.1 × 10⁻¹⁶ Ω m² in the ab plane and 27.4 along c, with a harmonic mean of 17.7."]}, "run_times": {"this_property": ["r²SCAN single point with band energies, 2 runs (8 atoms, 294 k-points): 14 s (bands at 60 k-points) and 18 s (bands at 135 k-points) on 4 vCPUs (AMD EPYC).", "r²SCAN single point with band energies, 3 runs (8 atoms, 294 k-points): from 8 s (bands at 324 k-points) to 13 s (bands at 320 k-points) on 16 vCPUs (AMD EPYC), summing to 30 s.", "BoltzTraP2, band interpolation and Boltzmann transport, 3 runs (8 atoms, 4 bands): from 8 s (324 irreducible k-points) to 10 s (60 irreducible k-points) on 4 vCPUs (AMD EPYC), summing to 27 s.", "Together these used 12 vCPU-minutes."]}}